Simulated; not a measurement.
{"formula": "Y8Sb3Te4S", "space_group": "R-3m", "property": "relaxed structure and formation energy", "method": {"name": "r²SCAN+rVV10", "program": "dft"}, "notes": ["A learned potential took the relaxation's first steps, and DFT finished it. No distortion of lower symmetry was looked for, except any that an order of spins or orbitals brings, so the crystal may be unstable against one.", "The values with spin–orbit coupling rest on a further run, with no atom moved. All the others leave it out.", "The hull is built from a list of measured and predicted phases of these elements, in the same method. Most of those were relaxed by a learned potential and then loosely by DFT, which in a few left the potential's cell as it was.", "In our tests the cohesive energies of 22 transition metals missed by 0.4 eV per atom on average, and a compound carries its elements' errors in proportion.", "The states at the Fermi level are averaged over about 0.1 eV.", "A label such as Y1 counts that element's sites, in the structure's order.", "Our list of phases has no other structure of this formula, so none was compared."], "values": {"formation_energy_eV_per_atom": -1.605, "energy_above_hull_meV_per_atom": 36, "cohesive_energy_eV_per_atom": 5.12, "band_gap_eV": 0.0, "states_at_fermi_level_per_eV_per_atom": 0.36, "unenhanced_sommerfeld_coefficient_mJ_per_K2_per_mol_of_atoms": 0.86, "density_g_per_cm3": 5.95, "volume_Å3_per_atom": 28.26, "magnetic_order": "none", "formation_energy_with_spin_orbit_eV_per_atom": -1.601, "band_gap_with_spin_orbit_eV": 0.0, "states_at_fermi_level_with_spin_orbit_per_eV_per_atom": 0.36, "dimensions_of_bonding": 3, "is_polar": false, "nearest_neighbours_Å": {"Y–S": 2.83, "Y–Sb": 3.0, "Y–Te": 3.09}, "neighbours": {"Y1": "3 Sb at 3.00 Å and 3 Te at 3.09 Å", "Y2": "1 S at 2.83 Å, 2 Sb at 3.01 Å and 3 Te (2 at 3.10 and 1 at 3.26 Å) [YSTe₃, with angles of 85, 88, 94 and 178°]", "Sb": "6 Y (2 at 3.00 and 4 at 3.01 Å) [octahedron, angles 82 to 98°]", "Te1": "6 Y at 3.26 Å [TeY₆ octahedron]", "Te2": "6 Y (2 at 3.09 and 4 at 3.10 Å) [TeY₆ octahedron, angles 82 to 98°]", "S": "6 Y at 2.83 Å [SY₆ octahedron]"}, "shortest_distances_of_other_pairs_Å": {"Y–Y": 3.97}, "lowest_mixture_of_other_formulas": [{"formula": "Y2SbTe", "space_group": "R-3m", "share_of_atoms": 0.75, "formation_energy_eV_per_atom": -1.527, "structure_is_by_analogy": true}, {"formula": "Y2TeS", "space_group": "P6_3/mmc", "share_of_atoms": 0.25, "formation_energy_eV_per_atom": -1.982, "structure_is_by_analogy": true}], "energy_above_that_mixture_meV_per_atom": 36}, "structure": {"cell": {"a": 8.574, "c": 21.308}, "sites": [["Y", "6c", 0, 0, 0.2461], ["Y", "18h", 0.1573, 0.8427, 0.5752], ["Sb", "9d", 0.5, 0, 0.5], ["Te", "3a", 0, 0, 0], ["Te", "9e", 0.5, 0, 0], ["S", "3b", 0, 0, 0.5]], "relaxed_in": "r²SCAN+rVV10", "before_relaxation": {"source": "a calculated one from the Alexandria database", "space_group": "R-3m", "cell": {"a": 8.629, "c": 21.384}, "sites": [["Y", "6c", 0, 0, 0.2464], ["Y", "18h", 0.1572, 0.8428, 0.5754], ["Sb", "9d", 0.5, 0, 0.5], ["Te", "3a", 0, 0, 0], ["Te", "9e", 0.5, 0, 0], ["S", "3b", 0, 0, 0.5]]}}, "notes_on_the_results": {"notes": ["Through its 3 Te, Y1 shares edges with 3 Y, and corners with 9 Y (Y–Te–Y 88 to 180°). Through its 3 Te and 1 S, Y2 shares edges with 5 Y, and corners with 10 Y (Y–S/Te–Y 88 to 180°). That count leaves out Sb.", "The formation energy is relative to hcp Y (ferromagnetic in r²SCAN+rVV10, unlike the real metal; the moments lower that metal by about 40 meV per Y atom), rhombohedral Sb, trigonal Te and orthorhombic S₈.", "No lower state came from starting with parallel or opposed spins."], "on_the_method": {"known_error": "On compounds with a large volume per atom in our tests, it missed measured formation enthalpies by 0.06 eV per atom and volumes by 1.7% on average. Its competing phases and elements may have used any of our builds. Put on one zero, their energies agreed within 0.13 meV per atom in nine of ten, but about one magnetic run in fifty ended in another state."}}, "run_times": {"relaxation_and_ground_state": ["The learned potential PET-MAD, first guess at the structure, which DFT may not use (16 atoms): 16 s on 4 vCPUs (Intel Xeon).", "r²SCAN+rVV10 single point, 2 runs (16 atoms): 17 s (4×4×4 k-mesh, light settings) and 31 s (3×3×3 k-mesh, spin-polarised) on 4 vCPUs (Intel Xeon).", "r²SCAN+rVV10 single point, 9 runs: from 6 s (16 atoms, 4×4×4 k-mesh, spin-polarised, light settings) to 28 s (32 atoms, 32 k-points, spin-polarised, light settings) on 16 vCPUs, summing to 2.0 min.", "r²SCAN+rVV10 relaxation (16 atoms, 108 k-points, 5 steps): 14 s on 16 vCPUs (AMD EPYC).", "r²SCAN+rVV10 single point with band energies (16 atoms, 5×5×5 k-mesh, bands at 65 k-points): 15 s on 16 vCPUs (AMD EPYC).", "r²SCAN+rVV10 single point with density of states (16 atoms, 50 k-points, 400-point k-mesh for the density of states): 25 s on 16 vCPUs (Intel Xeon).", "r²SCAN+rVV10+SOC single point with density of states (16 atoms, 50 k-points, 400-point k-mesh for the density of states): 59 s on 16 vCPUs (Intel Xeon).", "Together these used 67 vCPU-minutes."]}}